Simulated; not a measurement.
{"material": "amorphous Hf₄₉Y₄₀La₁₁ oxide", "family": "amorphous high-κ oxides", "design": {"base": "Hf", "second": "Y", "second_percent": 40, "third": "La", "third_percent": 11, "fourth": null, "fourth_percent": 0, "nitrogen": 0}, "nominal_atomic_percent": {"Hf": 17.85, "La": 4.01, "O": 63.57, "Y": 14.57}, "method": "One cell of this glass, which learned potentials quenched from the melt and DFT then relaxed. One cell's values scatter about the glass's. Springs kept the hot anions from pairing. So fast a quench leaves more disorder than a real glass has, and the composition may really crystallise or unmix. VASP then calculated the cells in r²SCAN+rVV10 at one k-point, without spin. A cell counts as relaxed if no force is over 0.15 eV/Å. A learned potential proposes how the ions follow a strain or a field, and directions in which it slides are pinned. That can leave one cell's modulus a fifth too high. The moduli are Voigt's averages, an upper bound. Neighbours are counted within 1.32 times the cation's usual distance to its three nearest anions, and their means are over the cations. The mean bond length averages each kind of bond's median. The formation energy is from the elements' crystals and molecules, whose runs had their own cutoff and k-meshes, with no correction. The electrons' responses are plain r²SCAN's. The spectrum is of independent electrons on a finer mesh, with the empty bands raised by HSE06's shift. Tauc's line is fitted where α is 30,000 to 200,000 per cm, and no gap is given where it ends well below the cells' lowest transitions. The index is at 633 nm, from ε∞ in a finite field, with that spectrum's dispersion.", "check_against_measurements": {"summary": "Against measurements on dense films and bulk glasses of oxides and oxynitrides, this method's mean error, and its root-mean-square error in a change, were: density 1% low and 5% (45 cases); Young's modulus 18% low and 21% (29 cases); index 1% high and 3% (34 cases); dielectric constant κ 3% low and 37% (76 cases); Tauc gap 13% low and 23% (31 cases, and 1 with no value). Over amorphous materials of all sorts, they were 1% high and 2% for 50 bond lengths, and 1% high and 13% for 53 coordination numbers. No formation energy or thermal conductivity was compared.", "properties": {"density": {"bar": "met", "least_change_taken_as_resolved": "12%"}, "Young's modulus": {"bar": "missed, with an error in a change of 21% (23% among films), against a bar of 11% and 64% for predicting no change", "least_change_taken_as_resolved": "26%"}, "refractive index": {"bar": "missed, with an error in a change of 4.1% among films, against a bar of 3.5% and 19% for predicting no change", "least_change_taken_as_resolved": "7%"}, "dielectric constant κ": {"bar": "missed, with an error in a change of 37% (45% among films), against a bar of 15% and 90% for predicting no change", "least_change_taken_as_resolved": "57%"}, "Tauc gap": {"bar": "missed, with an error in a change of 23%, against a bar of 9% and 39% for predicting no change", "least_change_taken_as_resolved": "26%"}, "mean bond length": {"bar": "missed, with an error in a change of 2.7% among films, against a bar of 2% and 22% for predicting no change", "least_change_taken_as_resolved": "4%"}, "mean coordination number": {"bar": "missed, with an error in a change of 13% (15% among films), against a bar of 10% and 69% for predicting no change", "least_change_taken_as_resolved": "17%"}}}, "atoms_in_the_cell": {"Hf": 17, "La": 4, "O": 61, "Y": 14}, "density_g_per_cm3": 7.398, "youngs_modulus_gpa": 128.477, "mean_coordination": 6.4, "mean_bond_length_angstrom": 2.236, "formation_energy_ev_per_atom": -3.805, "static_dielectric_constant": 20.153, "refractive_index": 2.043, "tauc_gap_ev": 5.587, "bulk_modulus_gpa": 103.467, "shear_modulus_gpa": 49.68, "electronic_dielectric_constant": 4.056, "hse06_gap_between_levels_at_gamma_ev": 5.435, "failures": [], "structure_from_the_learned_potential": {"cubic_cell_side_angstrom": 10.961, "positions_angstrom": {"Hf": [[2.964, 8.711, 3.316], [8.685, 0.541, 0.966], [6.263, 8.876, 2.909], [5.204, 10.945, 0.233], [3.237, 3.517, 6.137], [7.94, 0.008, 7.145], [10.287, 0.982, 9.139], [5.333, 4.927, 8.236], [10.06, 9.025, 6.695], [0.607, 6.226, 5.509], [3.661, 3.724, 0.499], [3.623, 6.737, 6.07], [3.03, 1.219, 9.009], [6.647, 2.44, 9.437], [9.869, 2.96, 6.373], [6.948, 5.921, 0.346], [4.051, 7.382, 0.092]], "La": [[0.949, 6.436, 1.39], [8.746, 5.692, 7.845], [1.229, 10.889, 0.871], [1.35, 4.562, 8.893]], "O": [[0.447, 9.453, 5.291], [4.34, 9.856, 2.103], [8.503, 2.191, 2.241], [2.971, 10.768, 7.367], [6.149, 10.279, 7.432], [7.965, 8.002, 3.46], [9.594, 10.772, 2.586], [4.237, 8.192, 7.313], [4.964, 3.637, 9.74], [10.197, 1.782, 0.117], [8.407, 9.116, 8.061], [1.783, 4.603, 5.108], [2.348, 2.745, 10.251], [4.508, 5.067, 5.238], [2.361, 7.145, 4.527], [7.193, 3.899, 8.009], [3.063, 10.334, 4.549], [0.056, 8.57, 8.419], [1.766, 7.078, 6.977], [2.849, 5.491, 10.787], [6.474, 6.357, 7.304], [7.002, 10.302, 1.656], [10.309, 2.852, 8.378], [5.097, 1.034, 9.358], [3.437, 5.232, 7.577], [5.902, 7.308, 1.525], [8.105, 1.783, 5.935], [0.229, 4.295, 1.95], [0.102, 2.15, 5.074], [5.323, 6.386, 9.768], [2.38, 8.176, 10.401], [3.246, 0.065, 10.732], [1.183, 0.272, 9.312], [3.001, 2.043, 4.854], [8.65, 10.033, 5.451], [6.048, 10.404, 4.294], [8.41, 5.459, 1.61], [5.214, 9.062, 10.341], [6.08, 2.085, 3.863], [9.59, 10.4, 10.468], [6.943, 1.333, 0.17], [3.154, 4.134, 2.426], [8.15, 1.202, 8.744], [10.697, 6.566, 3.696], [5.358, 4.804, 1.136], [5.02, 3.11, 6.983], [4.697, 1.915, 1.301], [4.813, 7.929, 4.374], [9.715, 7.133, 6.118], [7.883, 7.009, 9.85], [3.286, 7.16, 1.957], [10.841, 4.815, 6.881], [8.668, 4.4, 5.534], [6.624, 4.779, 3.595], [10.571, 5.499, 10.141], [2.196, 2.525, 7.541], [2.004, 1.279, 2.432], [10.237, 0.234, 7.226], [7.506, 3.935, 10.685], [10.243, 7.994, 1.163], [1.276, 9.103, 2.45]], "Y": [[6.576, 3.553, 5.456], [1.368, 3.144, 3.358], [4.677, 9.908, 5.98], [2.183, 8.862, 8.398], [4.128, 0.988, 3.257], [6.576, 3.087, 1.947], [8.519, 5.902, 3.749], [6.303, 8.254, 8.552], [9.673, 8.264, 10.113], [9.667, 3.888, 0.538], [10.158, 8.819, 3.308], [1.461, 0.454, 5.754], [4.63, 5.701, 3.1], [7.924, 0.662, 3.987]]}}, "structure_relaxed_by_dft": {"cubic_cell_side_angstrom": 10.926, "positions_angstrom": {"Hf": [[2.96, 8.685, 3.327], [8.655, 0.536, 0.958], [6.233, 8.846, 2.916], [5.183, 10.911, 0.238], [3.211, 3.5, 6.115], [7.935, 0.003, 7.106], [10.257, 0.981, 9.12], [5.309, 4.898, 8.226], [10.042, 8.987, 6.668], [0.634, 6.216, 5.484], [3.638, 3.698, 0.503], [3.65, 6.717, 6.075], [3.017, 1.23, 8.982], [6.624, 2.415, 9.391], [9.84, 2.95, 6.372], [6.924, 5.902, 0.347], [4.034, 7.35, 0.102]], "La": [[0.944, 6.457, 1.387], [8.716, 5.685, 7.805], [1.205, 10.813, 0.867], [1.337, 4.584, 8.853]], "O": [[0.49, 9.392, 5.284], [4.322, 9.813, 2.102], [8.488, 2.194, 2.226], [2.977, 10.761, 7.342], [6.144, 10.256, 7.422], [7.936, 7.976, 3.45], [9.578, 10.742, 2.573], [4.218, 8.192, 7.319], [4.934, 3.595, 9.724], [10.177, 1.766, 0.124], [8.391, 9.061, 8.017], [1.767, 4.574, 5.082], [2.313, 2.744, 10.215], [4.496, 5.025, 5.232], [2.384, 7.107, 4.527], [7.163, 3.89, 7.977], [3.054, 10.303, 4.546], [0.072, 8.536, 8.384], [1.783, 7.04, 6.972], [2.842, 5.477, 10.75], [6.383, 6.342, 7.24], [6.972, 10.287, 1.664], [10.25, 2.873, 8.392], [5.08, 1.016, 9.321], [3.425, 5.198, 7.558], [5.879, 7.294, 1.511], [8.074, 1.778, 5.928], [0.259, 4.283, 1.877], [0.074, 2.145, 5.041], [5.311, 6.35, 9.742], [2.347, 8.162, 10.407], [3.232, 0.057, 10.689], [1.188, 0.239, 9.266], [2.978, 2.027, 4.836], [8.659, 10.002, 5.407], [6.034, 10.382, 4.289], [8.395, 5.438, 1.598], [5.186, 9.025, 10.311], [6.059, 2.083, 3.844], [9.556, 10.358, 10.418], [6.926, 1.338, 0.164], [3.158, 4.088, 2.444], [8.138, 1.184, 8.715], [10.686, 6.538, 3.663], [5.329, 4.793, 1.132], [4.988, 3.068, 6.978], [4.676, 1.903, 1.279], [4.809, 7.905, 4.369], [9.686, 7.102, 6.068], [7.844, 6.977, 9.797], [3.279, 7.128, 1.963], [10.812, 4.8, 6.855], [8.64, 4.382, 5.523], [6.608, 4.772, 3.583], [10.498, 5.571, 10.054], [2.147, 2.512, 7.505], [1.986, 1.258, 2.419], [10.215, 0.237, 7.197], [7.474, 3.93, 10.633], [10.181, 8.008, 1.169], [1.268, 9.034, 2.453]], "Y": [[6.539, 3.549, 5.447], [1.338, 3.123, 3.331], [4.665, 9.902, 5.981], [2.187, 8.874, 8.4], [4.109, 0.991, 3.248], [6.56, 3.083, 1.938], [8.504, 5.88, 3.744], [6.274, 8.229, 8.524], [9.653, 8.201, 10.07], [9.642, 3.89, 0.484], [10.112, 8.797, 3.316], [1.453, 0.474, 5.742], [4.606, 5.672, 3.1], [7.914, 0.673, 3.963]]}}, "run_times": ["melt and quench on the learned potential PET-MAD-S 1.6 (with VASP's single points, to correct its pressure), 6 runs (96 to 99 atoms): 5,797 to 10,311 s each on 4 vCPUs (AMD EPYC).", "r²SCAN+rVV10 relaxation in VASP, 6 runs (96 to 99 atoms): 263 to 1,252 s each on 16 vCPUs (AMD EPYC, Intel Xeon).", "r²SCAN response to a field in VASP, 4 runs (96 to 99 atoms): 1,562 to 2,295 s each on 16 vCPUs (AMD EPYC, Intel Xeon).", "r²SCAN+rVV10 force constants in VASP, 4 runs (96 to 99 atoms): 520 to 931 s each on 16 vCPUs (AMD EPYC, Intel Xeon).", "r²SCAN+rVV10 elastic constants in VASP, 6 runs (96 to 99 atoms): 943 to 2,938 s each on 16 vCPUs (AMD EPYC, Intel Xeon).", "HSE06 levels in VASP, 4 runs (96 to 99 atoms): 229 to 458 s each on 16 vCPUs (AMD EPYC, Intel Xeon).", "r²SCAN optical spectrum in VASP, 4 runs (96 to 99 atoms): 640 to 1,844 s each on 16 vCPUs (AMD EPYC, Intel Xeon)."]}